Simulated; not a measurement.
{"formula": "BaTi8S16", "space_group": "P-3m1", "property": "band gap", "method": {"name": "HSE06, without phonons or spin–orbit coupling", "program": "dft", "known_error": "In our tests HSE06 closed several narrow gaps, of up to 0.3 eV, and an optical one of 0.75 eV. A zero can also be false where the real crystal has a lower symmetry."}, "notes": ["The calculation keeps the crystal's symmetry, so it could miss a gap that needs orbitals or charges to order, or atoms to pair."], "values": {"band_gap_eV": 0.0}, "structure": {"cell": {"a": 6.827, "c": 13.411}, "sites": [["Ba", "1a", 0, 0, 0], ["Ti", "2c", 0, 0, 0.2898], ["Ti", "6i", 0.4983, 0.5017, 0.2877], ["S", "2d", "1/3", "2/3", 0.1788], ["S", "2d", "1/3", "2/3", 0.6102], ["S", "6i", 0.1669, 0.8331, 0.3919], ["S", "6i", 0.1675, 0.8325, 0.82]], "relaxed_in": "r²SCAN+rVV10", "starting_structure": "a guess, made by putting other elements into another crystal's structure, and relaxing or resizing it with learned potentials"}, "ground_state": {"method": "r²SCAN+rVV10", "program": "dft", "energy_above_hull_meV_per_atom": 4, "band_gap_eV": 0.0, "magnetic_order": "none"}, "run_times": {"this_property": ["HSE06 single point with band energies (25 atoms, 36 k-points, bands at 4 k-points): 53 s on 16 vCPUs (AMD EPYC).", "HSE06 single point (25 atoms, 36 k-points): 32 s on 16 vCPUs (AMD EPYC).", "Together these used 23 vCPU-minutes."]}}